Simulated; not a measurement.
{"step": "CNH* → NH* + C*", "face": "ZrSi₂(021)", "about": "Part of a network of reactions for the thermal atomic layer deposition of ZrSi2 on itself. The slab was cut from the crystal at rev-vdW-DF2's lattice (a = 3.698, b = 14.789, c = 3.674 Å), and is 8.9 Å thick, with its lowest 56% of atoms held and Si outermost. In rev-vdW-DF2 it had the lowest surface energy, by only 2.8%, of 36 endings of 9 low-index faces that aren't polar, each in its smallest cell, at chemical potentials midway between those of the film's equilibria with its two neighbouring solids. In rev-vdW-DF2's tests of this slab with Cl, CO and an adatom, a finer k-mesh than the energies' moved an energy of adsorption by up to 0.02 eV (1.3%), a wider cell (where the site was the same) by 0.03 eV (2.3%), and more held layers by 0.10 eV (7.1%), where the percentages are of those energies' mean size. By rev-vdW-DF2's static energies this ending would take up more Si even at the film's Si-poor limit, so a lone fragment here binds to a face that would probably be partly covered.", "method": "Plane-wave PAW DFT in our DFT code. rev-vdW-DF2 made the structures and vibrations, from starts that learned potentials proposed, and r²SCAN+rVV10, optB88-vdW and RPBE are single points on those structures. optB88-vdW is close kin to rev-vdW-DF2, so their agreement shows little, and RPBE has no dispersion, so it binds large fragments too weakly. A star marks what is adsorbed. Each fragment is alone in its cell on a clean face, where a film that grows is crowded and rough. Energies are electronic, with no zero-point energy unless they say so. The slab is Zr18Si36, with its lowest 30 atoms held, in a cell of 0.92 nm² by 25 Å, with a dipole correction. Its k-mesh is 2×2 shifted for structures and 3×3 for energies, which are extrapolated from a Gaussian smearing of 0.2 eV. Each energy had a search for lower electronic states. rev-vdW-DF2's also tested for a magnet, and the other methods have spin only where it found one. Wavenumbers are with the slab held still, so by the reduced mass the stretch of a bond to one of its atoms is too low, by up to about half where that atom is much the lighter. Reactants and products are each at their lowest found, and apart, from runs that aren't among those timed here. Atoms count as bonded within 1.22 times the sum of their covalent radii plus 0.1 Å, and hollows of different stacking aren't told apart.", "search": "The learned potential PET-MAD began 18 scans and 40 guesses with the bonds half made, and refined the lowest, which it also tried at 24 other places. Another learned potential climbed from 32 copies of the lowest tops. DFT tried 2 of the lowest paths, and a lower one may exist. Moves between sites and conformers are taken to be faster than the step. One calculator jumped between all these structures, which is the likely cause of any warning on its trajectory's energy.", "known_errors": ["Against 15 barriers of small molecules on Ru, Rh, Ir and NiAl, derived from measurements (three are those of functionals that match molecular beams, one of them RPBE), the mean absolute error was 0.41 eV (46% of the mean size) in rev-vdW-DF2, 0.50 (55%) in r²SCAN+rVV10, 0.35 (39%) in optB88-vdW and 0.16 (18%) in RPBE. On average rev-vdW-DF2 put the 7 from the gas 0.56 eV (77%) too low, the 5 splittings on the surface 0.29 eV (31%) too low and the 3 recombinations 0.28 eV (22%) too high. In rev-vdW-DF2, 29 differences between them of over 0.2 eV (0.87 on average) were 58% off, and 86% had the right sign. So rev-vdW-DF2 missed our pass mark (0.2 eV and 25%, with differences under 50% off and 85% right in sign). RPBE met it. Trends between faces are barely tested. No measured case had a halogen, a precursor or a large ligand, or was on Mo or a silicide.", "A random 162 steps were searched again on PET-MAD alone, about three times as hard and from another seed. In rev-vdW-DF2 its top was over 0.1 eV lower (about 14% of a typical barrier) in 24, and that much higher in 11. Only 10 of the lower ones were converged saddles that lead to the products, and those were at most 0.5 eV lower.", "As a test of the program alone, VASP made r²SCAN+rVV10 single points on the same structures for 1099 steps of smaller fragments without spin. Its barriers differed from our DFT code's by a mean 0.004 eV (0.6% of their mean size), and by at most 0.03."], "outcome": "The top is a saddle that was converged on DFT's forces, with a negative curvature along its mode. DFT relaxations from its two sides gave the structures before and after it. Those could stop at 0.05 eV/Å, so either may be a shelf and no true minimum.", "top_above_the_reactants_eV": {"rev-vdW-DF2": 0.85, "r²SCAN+rVV10": 0.94, "optB88-vdW": 0.81, "RPBE": 0.84, "range": "0.13 eV, 15% of their mean size (0.13 eV without RPBE)"}, "reaction_energy_eV": {"rev-vdW-DF2": -1.45, "r²SCAN+rVV10": -1.55, "optB88-vdW": -1.52, "RPBE": -1.42, "range": "0.13 eV, 9% of their mean size (0.10 eV without RPBE)", "signs": "agree"}, "rates": {"about": "By transition-state theory, at kT/h over the highest in free energy of the top and the two sides, with no tunnelling, diffusion or count of equivalent paths. Where two fragments meet, a constant is per site, and is to be multiplied by both coverages. The adsorbate's atoms vibrate harmonically on a rigid slab, with imaginary modes and those under 50 cm⁻¹ raised to that, which understates the entropy of what is loosely bound.", "°C": [200, 300, 400], "forward": {"rev-vdW-DF2_zero_point_change_to_the_top_eV": -0.06, "rev-vdW-DF2_prefactor_over_the_top_at_300_°C_per_s": "8.9e+12", "log10_rate_constant_per_s": {"rev-vdW-DF2": [4.5, 6.1, 7.1], "r²SCAN+rVV10": [3.6, 5.3, 6.5], "optB88-vdW": [5.0, 6.4, 7.4], "RPBE": [4.6, 6.1, 7.2], "range": [1.4, 1.1, 0.9], "range_without_RPBE": [1.4, 1.1, 0.9]}}, "backward": {"rev-vdW-DF2_zero_point_change_to_the_top_eV": -0.03, "rev-vdW-DF2_prefactor_over_the_top_at_300_°C_per_s": "8.4e+12", "log10_rate_constant_per_s": {"rev-vdW-DF2": [-11.3, -7.0, -4.0], "r²SCAN+rVV10": [-13.3, -8.7, -5.4], "optB88-vdW": [-11.6, -7.3, -4.3], "RPBE": [-10.9, -6.7, -3.7], "range": [2.4, 2.0, 1.7], "range_without_RPBE": [2.0, 1.7, 1.4]}}}, "in_rev-vdW-DF2": {"apart": {"CNH*": "C to 1 Si and 2 Zr; N to 1 Si and 1 Zr", "C*": "C to 2 Si and 2 Zr", "NH*": "N to 1 Si and 2 Zr"}, "along_the_path": {"before": {"eV_against_the_top_on_the_structures_mesh": -0.41, "parting_C1–N2_Å": 1.47, "bonded": "C to 2 Si and 2 Zr; N to 1 Si and 1 Zr"}, "top": {"eV_against_the_top_on_the_structures_mesh": 0.0, "parting_C1–N2_Å": 1.89, "bonded": "C to 2 Si and 2 Zr; N to 1 Si and 2 Zr"}, "after": {"eV_against_the_top_on_the_structures_mesh": -1.63, "parting_C1–N2_Å": 2.77, "bonded": "C to 2 Si and 2 Zr; N to 1 Si and 2 Zr"}}, "at_the_top": {"bonds_to_the_slab_Å": {"C1–Si(s)": [1.86, 1.89], "C1–Zr(s)": [2.37, 2.43], "N2–Si(s)": [1.83], "N2–Zr(s)": [2.23, 2.8]}, "own_bonds_Å": {"N2–H3": 1.03}, "bader_charge_e": -2.7, "bader_charges_e": {"C1": -1.71, "N2": -1.38, "H3": 0.39}, "work_function_eV": {"clean": 4.95, "with_it": 4.5}, "d_band_centre_of_the_bonded_atoms_when_clean_eV": 1.3, "largest_move_of_a_slab_atom_Å": 0.6, "wavenumbers_cm-1": "403i 286 320 399 523 717 815 871 3393", "structure_Å": "C1 0.00 0.00 0.35; N2 1.84 0.36 0.55; H3 2.08 0.13 1.52; Zr(s) -1.44 0.81 -1.34; Zr(s) 1.59 -1.12 -1.10; Si(s) -0.87 -1.63 0.18; Si(s) 0.69 1.76 0.25; Zr(s) 3.58 1.86 -1.06"}}, "run_times": ["a search for a fragment's poses with the learned potential PET-MAD (57 atoms): 128 s on 16 vCPUs (Intel Xeon).", "a search for a step's saddles with the learned potential PET-MAD (57 atoms): 405 s on 16 vCPUs (AMD EPYC).", "rev-vdW-DF2 search for a saddle and its ends in our DFT code, with the learned potential PET-MAD choosing the steps (57 atoms): 934 s on 16 vCPUs (Intel Xeon).", "rev-vdW-DF2 relaxation of a slab in our DFT code (54 atoms): 18 s on 16 vCPUs (AMD EPYC).", "rev-vdW-DF2 single point on a slab in our DFT code, with a search for lower electronic states, 3 runs (54 to 57 atoms): 11 to 233 s each on 16 vCPUs (AMD EPYC, Intel Xeon).", "r²SCAN+rVV10 single point on a slab in our DFT code, with a search for lower electronic states, 2 runs (54 to 57 atoms): 105 to 126 s each on 16 vCPUs (Intel Xeon).", "optB88-vdW single point on a slab in our DFT code, with a search for lower electronic states, 2 runs (54 to 57 atoms): 50 to 121 s each on 16 vCPUs (Intel Xeon).", "RPBE single point on a slab in our DFT code, with a search for lower electronic states, 2 runs (54 to 57 atoms): 16 to 48 s each on 16 vCPUs (AMD EPYC, Intel Xeon).", "searches for saddles and their ends with a learned potential, and not DFT (57 atoms): 19 s on one shared H100.", "rev-vdW-DF2 force constants of an adsorbate by finite differences in our DFT code (57 atoms): 239 s on 16 vCPUs (Intel Xeon)."]}